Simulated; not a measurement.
{"material": "amorphous AlPO₄ on SiGe₃", "family": "amorphous insulators on silicon, germanium and other cubic channels", "design": {"channel": "SiGe3", "host": "Al", "guest": "P", "share": 0.5, "nitrogen": 0}, "what": "one cell of amorphous AlPO₄", "formula": "Al19O76P19", "method": "Quenched from the melt with the learned potential PET-MAD, which also gave the vibrations, and relaxed with its cell in r²SCAN (our DFT code). The gap with vibrations is from one snapshot, so its difference from the gap at rest is noisy. A gap is at Γ. It passes over one filled level for every 20 anions, and up to as many empty ones that are spread over fewer than ten atoms. The optical permittivity is from r²SCAN in VASP.", "check_against_measurements": {"summary": "This method failed its check, against internal photoemission from one group on 12 channels and photoemission from seven groups on silicon. Between channels, a change in the insulator's conduction edge over the channel's valence edge was 0.68 eV off (root mean square), where 0.5 was allowed and predicting no change gives 0.70. A change of insulator was 0.69 eV off for electrons, against 0.64, and 0.87 for holes, against 0.92. Without silica, both were about twice as far off as predicting no change. Against internal photoemission, the conduction edges of insulators other than silica lay 0.5 eV too low on silicon, on average, and 0.5 eV too high on germanium. Barriers for holes were 0.7 eV too high on average, and Al₂O₃'s and HfO₂'s on silicon 0.9 to 2.3 eV too high. Nine of the alloy channels weren't compared, SiGe among them. The channel's gap, which the barrier for electrons subtracts, is unchecked, as are the density, the permittivity and the bonds.", "properties": {}}, "caveats": ["By our own rule, a cell is partly crystallised if its cations' strongest Bragg peak is over half a perfect crystal's. Glassy ones have 0.15 to 0.4 of it, and some lie between.", "The hybrid's gaps of these glasses can miss those of real films by about 2 eV either way. Silica's is 9.9 eV against a measured 8.9 (Afanas'ev and Stesmans, 2000)."], "quench_ps": 13.8, "partly_crystallised": false, "density_g_cm3": 2.282, "optical_permittivity_zz": 2.187, "gap_ev": {"r2scan": 5.24, "hse06": 6.327, "dielectric_dependent_pbe0": 9.228, "dielectric_dependent_pbe0_with_vibrations": 8.977}, "cations": {"Al": {"anions_around": 4.105, "median_bond_angstrom": 1.777}, "P": {"anions_around": 4.0, "median_bond_angstrom": 1.529}}, "largest_force_left_ev_angstrom": 0.021, "structure_from_learned_potential": {"lattice_angstrom": [[11.973, 0.0, 0.0], [0.0, 11.973, 0.0], [0.0, 0.0, 11.973]], "sites_fractional": [["P", 0.3781, 0.53, 0.721], ["Al", 0.4352, 0.7735, 0.9361], ["Al", 0.6453, 0.1244, 0.6851], ["Al", 0.9627, 0.9692, 0.3533], ["P", 0.4926, 0.944, 0.5136], ["O", 0.4452, 0.1118, 0.2919], ["O", 0.582, 0.2256, 0.6011], ["O", 0.4973, 0.8662, 0.6276], ["P", 0.8932, 0.5023, 0.0653], ["O", 0.5098, 0.8391, 0.8321], ["O", 0.5239, 0.2259, 0.1083], ["O", 0.2565, 0.1111, 0.1862], ["Al", 0.7983, 0.5787, 0.2699], ["O", 0.4509, 0.8805, 0.4191], ["O", 0.6669, 0.2233, 0.2992], ["O", 0.0278, 0.5021, 0.733], ["O", 0.3051, 0.5101, 0.2858], ["O", 0.735, 0.8676, 0.0707], ["O", 0.4719, 0.5495, 0.7957], ["Al", 0.0466, 0.5348, 0.588], ["O", 0.1041, 0.3711, 0.3346], ["P", 0.9146, 0.7343, 0.4581], ["Al", 0.6446, 0.3709, 0.3157], ["Al", 0.733, 0.9152, 0.4527], ["O", 0.3419, 0.2004, 0.7117], ["O", 0.5811, 0.3954, 0.0028], ["O", 0.3023, 0.6888, 0.44], ["O", 0.1834, 0.5582, 0.5498], ["O", 0.0105, 0.4091, 0.5181], ["Al", 0.2357, 0.3897, 0.261], ["O", 0.9751, 0.8268, 0.3938], ["P", 0.2311, 0.6245, 0.8876], ["P", 0.6621, 0.3077, 0.5424], ["O", 0.4081, 0.8668, 0.0545], ["O", 0.7557, 0.271, 0.9975], ["O", 0.6843, 0.6606, 0.2307], ["O", 0.9834, 0.6668, 0.5411], ["P", 0.8373, 0.994, 0.735], ["O", 0.4271, 0.0472, 0.5518], ["P", 0.4426, 0.772, 0.1331], ["O", 0.6546, 0.0316, 0.1784], ["P", 0.2637, 0.6598, 0.5566], ["O", 0.5992, 0.3777, 0.4567], ["P", 0.5034, 0.3511, 0.1044], ["P", 0.7071, 0.386, 0.9735], ["O", 0.1687, 0.316, 0.7193], ["O", 0.5151, 0.6571, 0.3492], ["O", 0.0672, 0.0428, 0.423], ["O", 0.1042, 0.352, 0.9312], ["P", 0.0394, 0.3207, 0.4307], ["P", 0.1619, 0.1087, 0.4723], ["O", 0.8365, 0.0584, 0.0593], ["O", 0.8952, 0.5885, 0.1569], ["O", 0.377, 0.597, 0.6101], ["O", 0.1827, 0.3564, 0.1239], ["O", 0.011, 0.1677, 0.0815], ["Al", 0.3246, 0.0687, 0.653], ["O", 0.8989, 0.6898, 0.7589], ["O", 0.2283, 0.7515, 0.6295], ["O", 0.3578, 0.4034, 0.683], ["O", 0.9478, 0.3945, 0.1003], ["O", 0.7194, 0.3825, 0.6301], ["O", 0.5429, 0.8119, 0.2096], ["O", 0.3221, 0.278, 0.3028], ["O", 0.5447, 0.4063, 0.2111], ["O", 0.1269, 0.2345, 0.4903], ["O", 0.6175, 0.9844, 0.5087], ["O", 0.8261, 0.8036, 0.5339], ["Al", 0.3659, 0.6325, 0.3221], ["P", 0.3229, 0.1517, 0.2803], ["Al", 0.5704, 0.1427, 0.2223], ["O", 0.9425, 0.2488, 0.4], ["O", 0.9316, 0.5438, 0.9527], ["O", 0.308, 0.7237, 0.8905], ["O", 0.8266, 0.0174, 0.3956], ["O", 0.7545, 0.2358, 0.4916], ["O", 0.1121, 0.6644, 0.8774], ["Al", 0.058, 0.3067, 0.0636], ["P", 0.2916, 0.309, 0.7512], ["Al", 0.8053, 0.1811, 0.3648], ["P", 0.6033, 0.7318, 0.2966], ["O", 0.1944, 0.066, 0.5867], ["O", 0.9162, 0.3072, 0.7784], ["O", 0.859, 0.0613, 0.8405], ["O", 0.5598, 0.0262, 0.7495], ["O", 0.9743, 0.9999, 0.2095], ["O", 0.8617, 0.1742, 0.2269], ["O", 0.3615, 0.9669, 0.7531], ["O", 0.8563, 0.6556, 0.3805], ["O", 0.267, 0.1032, 0.3987], ["O", 0.9423, 0.9368, 0.686], ["Al", 0.7582, 0.1432, 0.9143], ["Al", 0.8661, 0.8043, 0.6885], ["Al", 0.7781, 0.3324, 0.7542], ["P", 0.4826, 0.9255, 0.7445], ["O", 0.4868, 0.6859, 0.0464], ["O", 0.7248, 0.4271, 0.8565], ["O", 0.7765, 0.065, 0.6462], ["O", 0.2585, 0.5558, 0.7762], ["O", 0.3886, 0.3855, 0.0717], ["O", 0.3154, 0.3294, 0.8735], ["O", 0.7624, 0.8884, 0.7532], ["Al", 0.0468, 0.3618, 0.7935], ["Al", 0.2551, 0.3931, 0.9959], ["O", 0.7623, 0.4731, 0.0547], ["O", 0.6996, 0.2098, 0.7942], ["Al", 0.9855, 0.6071, 0.8306], ["O", 0.7642, 0.4459, 0.3022], ["P", 0.9253, 0.101, 0.1481], ["P", 0.7115, 0.9867, 0.0722], ["O", 0.352, 0.7271, 0.2081], ["O", 0.6702, 0.8094, 0.3726], ["O", 0.2471, 0.5413, 0.9814], ["O", 0.6606, 0.0475, 0.9708]]}, "structure_after_r2scan": {"lattice_angstrom": [[11.917, -0.077, -0.101], [-0.077, 11.509, 0.157], [-0.101, 0.157, 12.296]], "sites_fractional": [["P", 0.3786, 0.5395, 0.724], ["Al", 0.4373, 0.7789, 0.9465], ["Al", 0.6458, 0.1302, 0.6803], ["Al", 0.9624, 0.9707, 0.3578], ["P", 0.4976, 0.9354, 0.5277], ["O", 0.4421, 0.0941, 0.2868], ["O", 0.5917, 0.2309, 0.5867], ["O", 0.5049, 0.8561, 0.6414], ["P", 0.8944, 0.5139, 0.0624], ["O", 0.5202, 0.8354, 0.8437], ["O", 0.5227, 0.2237, 0.1102], ["O", 0.2423, 0.0879, 0.2013], ["Al", 0.8016, 0.5779, 0.2651], ["O", 0.4538, 0.8688, 0.4376], ["O", 0.659, 0.217, 0.3051], ["O", 0.0306, 0.4994, 0.7332], ["O", 0.3073, 0.5092, 0.2792], ["O", 0.719, 0.8564, 0.0648], ["O", 0.4736, 0.559, 0.7973], ["Al", 0.0487, 0.5263, 0.5899], ["O", 0.108, 0.374, 0.3328], ["P", 0.9115, 0.7262, 0.4586], ["Al", 0.6448, 0.3719, 0.3107], ["Al", 0.7327, 0.913, 0.4531], ["O", 0.3443, 0.1971, 0.72], ["O", 0.5813, 0.3984, 0.9999], ["O", 0.2991, 0.6834, 0.4373], ["O", 0.1863, 0.5539, 0.5572], ["O", 0.0137, 0.4019, 0.5129], ["Al", 0.2361, 0.3854, 0.2556], ["O", 0.972, 0.8216, 0.3936], ["P", 0.2299, 0.6349, 0.8827], ["P", 0.6734, 0.3201, 0.5339], ["O", 0.412, 0.879, 0.0565], ["O", 0.756, 0.2731, 0.9899], ["O", 0.6824, 0.6588, 0.2324], ["O", 0.9817, 0.658, 0.5409], ["P", 0.8336, 0.9957, 0.7349], ["O", 0.4333, 0.0429, 0.5624], ["P", 0.4374, 0.7798, 0.1382], ["O", 0.6535, 0.0259, 0.1756], ["P", 0.2637, 0.6631, 0.5533], ["O", 0.6098, 0.3945, 0.4492], ["P", 0.505, 0.3541, 0.1015], ["P", 0.7068, 0.3929, 0.9681], ["O", 0.1669, 0.3092, 0.7267], ["O", 0.513, 0.6532, 0.3467], ["O", 0.0733, 0.0321, 0.4294], ["O", 0.103, 0.3504, 0.9323], ["P", 0.0462, 0.3161, 0.4264], ["P", 0.1702, 0.0998, 0.4757], ["O", 0.8335, 0.048, 0.0638], ["O", 0.8941, 0.6002, 0.1528], ["O", 0.3789, 0.6077, 0.6136], ["O", 0.1833, 0.355, 0.1213], ["O", 0.0039, 0.1676, 0.0849], ["Al", 0.3295, 0.063, 0.6589], ["O", 0.8902, 0.681, 0.7501], ["O", 0.2264, 0.7636, 0.6131], ["O", 0.3554, 0.4078, 0.6903], ["O", 0.9496, 0.402, 0.0983], ["O", 0.727, 0.3934, 0.625], ["O", 0.5412, 0.8171, 0.2121], ["O", 0.3222, 0.2679, 0.2949], ["O", 0.5485, 0.4117, 0.2039], ["O", 0.1379, 0.2315, 0.4857], ["O", 0.6231, 0.9782, 0.5193], ["O", 0.825, 0.7994, 0.5314], ["Al", 0.3627, 0.6355, 0.3217], ["P", 0.3194, 0.1353, 0.283], ["Al", 0.5674, 0.1346, 0.2224], ["O", 0.9525, 0.2371, 0.3915], ["O", 0.9359, 0.5588, 0.9539], ["O", 0.3088, 0.7373, 0.892], ["O", 0.8264, 0.02, 0.3979], ["O", 0.7679, 0.2537, 0.4825], ["O", 0.1116, 0.6765, 0.8647], ["Al", 0.0556, 0.3089, 0.0625], ["P", 0.2913, 0.3072, 0.7579], ["Al", 0.806, 0.1857, 0.3606], ["P", 0.6025, 0.731, 0.2957], ["O", 0.2007, 0.0589, 0.5899], ["O", 0.9104, 0.3077, 0.7859], ["O", 0.8486, 0.0548, 0.8437], ["O", 0.5653, 0.0279, 0.7514], ["O", 0.969, 0.0003, 0.2181], ["O", 0.85, 0.1776, 0.2216], ["O", 0.3678, 0.9578, 0.7586], ["O", 0.851, 0.6447, 0.3843], ["O", 0.2756, 0.0923, 0.4061], ["O", 0.9401, 0.9383, 0.6921], ["Al", 0.7491, 0.1443, 0.9073], ["Al", 0.8601, 0.8022, 0.6819], ["Al", 0.7748, 0.343, 0.7535], ["P", 0.4905, 0.92, 0.7523], ["O", 0.4746, 0.6849, 0.0592], ["O", 0.7211, 0.438, 0.8532], ["O", 0.7818, 0.0798, 0.6492], ["O", 0.2598, 0.5675, 0.7753], ["O", 0.3896, 0.3895, 0.0679], ["O", 0.3148, 0.3282, 0.877], ["O", 0.7543, 0.8864, 0.7402], ["Al", 0.046, 0.3558, 0.7978], ["Al", 0.2546, 0.3931, 0.995], ["O", 0.7634, 0.4821, 0.0467], ["O", 0.6915, 0.2173, 0.7902], ["Al", 0.9851, 0.6083, 0.8252], ["O", 0.7721, 0.4357, 0.2887], ["P", 0.9168, 0.1004, 0.1512], ["P", 0.7058, 0.9815, 0.0711], ["O", 0.3453, 0.7422, 0.2139], ["O", 0.6707, 0.8102, 0.3697], ["O", 0.242, 0.5463, 0.9749], ["O", 0.6545, 0.0492, 0.9728]]}, "run_times": ["r²SCAN and HSE06 on the channel's crystal in our DFT code (8 atoms): 227 s on 16 vCPUs (AMD EPYC).", "melt, quench and vibrations of the glass with PET-MAD, 6 runs (114 atoms): 1,860 to 2,666 s each on 4 vCPUs (AMD EPYC, Intel Xeon).", "r²SCAN relaxation of the glass in our DFT code, 6 runs (114 atoms): 264 to 468 s each on 16 vCPUs (AMD EPYC, Intel Xeon).", "levels of the glass in our DFT code, once with HSE06 and twice with dielectric-dependent PBE0, 6 runs (114 atoms): 201 to 422 s each on 16 vCPUs (AMD EPYC).", "melt and quench of the insulator on the channel with PET-MAD, 10 runs (242 atoms): 917 to 1,650 s each on 16 vCPUs (AMD EPYC).", "r²SCAN relaxation of the stack in our DFT code, 10 runs (242 atoms): 209 to 518 s each on 16 vCPUs (AMD EPYC, Intel Xeon)."]}